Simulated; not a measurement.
{"formula": "CaFeP2O7", "space_group": "P2_1/c", "property": "orbital make-up of the electronic states", "method": {"name": "r²SCAN+U (U = 2.5 eV on Fe), with Löwdin's projections of the states", "program": "our DFT code", "known_error": "In our tests on eleven compounds of Cr to Ni, VASP's U, which acts on other orbitals than our DFT code's, gave the d states 1 to 9 points more of the valence edge, in one made the lowest empty state another band's, and moved the d states' centre up by up to 0.4 eV and the anion's p down by up to 0.6 in the five where those were compared, while another choice of orbitals often changes a share by 10 to 60% of itself."}, "notes": ["Our DFT code projects the states on free atoms' orbitals, made orthogonal by Löwdin's method, and our own script averages over energy, so counts and shares are approximate.", "A shell's centre is the mean energy of the middle 80% of its filled states, over all its element's atoms, and its marks are the means around their 10% and 90% points. Its count includes its share of the bonds, so a formally empty shell has one too.", "What a shell has below the lowest energy that is counted, as in the 2s bands of N, O and F, is left out, so its count can be short.", "Energies are from the valence-band top, and states are counted down to −12 eV. A shell may have gaps between its marks, so its centre is a mean and needn't be a level. Weight in a distant band can pull a mark far out, and the centre too.", "The U lowers the filled states of the shell that it acts on and raises the empty ones, so these figures depend on its size.", "The shares of the highest filled and the lowest empty state are means over any states that are degenerate with them. Those within 0.3 eV can differ, since a flatter band nearby can outweigh that state.", "The rest of the states lies in shells that aren't named, such as most elements' outer s, or in no orbital, as between the atoms. Most metals' empty p shells aren't projected on, so their neighbours' counts and shares take in part of that weight.", "The empty d shell of Ca is projected on for the shares, and not for the counts.", "The d shell of Ca is wide enough to take in part of the neighbours' states, so its weight in the filled states can be too high.", "The remaining notes are on the crystal's structure and ground state.", "In our tests on oxides, the gap in r²SCAN with a U missed measured ones by 0.5 eV on average, and was about as often too wide as too narrow.", "r²SCAN+U can choose the wrong magnetic order, or give one to a crystal that really has none."], "caution": "The crystal's structure or ground state is in some doubt; see the notes after the results.", "structure": {"cell": {"a": 7.395, "b": 8.741, "c": 9.12, "beta": 117.48}, "sites": [["Ca", "4e", 0.2379, 0.052, 0.3857], ["Fe", "4e", 0.2648, 0.0671, 0.8785], ["P", "4e", 0.0307, 0.7486, 0.9675], ["P", "4e", 0.4616, 0.7314, 0.2701], ["O", "4e", 0.0264, 0.106, 0.6431], ["O", "4e", 0.0542, 0.6085, 0.3844], ["O", "4e", 0.1061, 0.2336, 0.9512], ["O", "4e", 0.2494, 0.6943, 0.1103], ["O", "4e", 0.3867, 0.2382, 0.2982], ["O", "4e", 0.4504, 0.6215, 0.8536], ["O", "4e", 0.4909, 0.5913, 0.3802]], "relaxed_in": "r²SCAN+U (U = 2.5 eV on Fe)", "starting_structure": "a calculated one from the Materials Project"}, "values": {"filled_shells": {"Fe 3d": {"electrons_per_atom": 6.1, "centre_eV": -3.33, "lower_mark_eV": -6.2, "upper_mark_eV": -0.4}, "P 3p": {"electrons_per_atom": 0.9, "centre_eV": -6.75, "lower_mark_eV": -8.2, "upper_mark_eV": -4.0}, "O 2p": {"electrons_per_atom": 4.9, "centre_eV": -4.62, "lower_mark_eV": -7.8, "upper_mark_eV": -2.3}}, "shares_within_0.3_eV_of_the_valence_band_top_percent": {"Fe 3d": 91, "O 2p": 8, "the rest": 1}, "shares_within_0.3_eV_of_the_conduction_band_bottom_percent": {"Fe 3d": 93, "O 2p": 3, "P 3p": 1, "Ca 3d": 1, "the rest": 3}, "shares_of_the_highest_filled_state_percent": {"Fe 3d": 88, "O 2p": 11, "the rest": 1}, "shares_of_the_lowest_empty_state_percent": {"Fe 3d": 84, "O 2p": 3, "P 3p": 1, "the rest": 12}}, "ground_state": {"method": "r²SCAN+U", "program": "our DFT code", "energy_above_hull_meV_per_atom": 20, "magnetic_order": "antiferromagnetic"}, "notes_on_the_results": {"notes": ["The remaining notes are on the crystal's structure and ground state.", "The crystal lies 20 meV per atom above another structure of this formula, one from the Materials Project in space group P-1.", "The electrons with a U may settle in several states, and this is the lowest that a search found in this cell."]}, "run_times": {"this_property": ["Our DFT code, r²SCAN+U single point with density of states, 2 runs (44 atoms, 36 k-points, 392-point k-mesh for the density of states, spin-polarised): 6.4 to 14 min each on 16 vCPUs (Intel Xeon).", "Of these, the runs added for the analysis of the shells (methods run: r²SCAN+U) used 1.7 vCPU-hours.", "Of these, the runs added for the analysis of the band edges (methods run: r²SCAN+U) used 3.8 vCPU-hours.", "A calculation may also rest on runs that weren't added for it."]}}